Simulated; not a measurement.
{"formula": "NpMoC2", "space_group": "Pnma", "property": "Mössbauer parameters", "of": {"nucleus": "237Np"}, "method": {"name": "r²SCAN", "program": "dft", "known_error": "In our tests its isomer shifts missed 6 measured ones by 6 mm/s on average, of a range of 92."}, "notes": ["The parameters are for atoms at rest. They are calculated with harder PAW data than usual. Velocities are for the γ ray of 59.54 keV. The coupling is eQVzz, for the ground level's tabulated quadrupole moment Q of +3886 mb (Stone, IAEA, INDC(NDS)-0833, 2021).", "The isomer shift is against NpAl₂, from the density at the nucleus by a straight line that is fitted to the measured shifts of 6 sites. So few sites, of which only one is in a metal, make the known error itself unsure. The one of Np(VI) was missed by 16 mm/s when it was left out of the fit. We haven't compared this nucleus's calculated couplings with measured ones.", "Spin–orbit coupling is left out, which can move the gradients at and beside Np. In our tests it moved some heavy elements' by next to nothing, and Bi's in Bi₂Se₃ by over half.", "The gradients are those of the magnetic state, whose order, uneven filling of the orbitals or slight distortion can give a site a gradient or an asymmetry that the structure's symmetry forbids.", "The remaining notes are on the crystal's structure and ground state.", "A partly filled 5f shell has several states in r²SCAN, and a calculation can end in one that is up to 0.1 eV per atom above the lowest, with another gap and another ranking of the magnetic orders. In our tests, r²SCAN's volumes for metals with moments on uranium, plutonium or americium ran from 6% too small to 15% too large.", "The ground state's moments on neptunium are the spins alone, without the orbital moments that spin–orbit coupling brings. The real moments on neptunium, and their order, may be quite different, and in many such metals they vanish.", "DFT can miss strong correlation in the 5f bands of neptunium, so the real states at the Fermi level may be quite different.", "r²SCAN can give a metal moments that are too large, or that the real one lacks, and can choose the wrong order."], "values": {"sites": {"Np": {"isomer_shift_mm_per_s": -12, "quadrupole_coupling_mm_per_s": null}}}, "structure": {"cell": {"a": 5.75, "b": 3.288, "c": 10.87}, "sites": [["Np", "4c", 0.0768, 0.25, 0.1404], ["Mo", "4c", 0.4194, 0.25, 0.8949], ["C", "4c", 0.1682, 0.25, 0.7529], ["C", "4c", 0.2344, 0.25, 0.4875]], "relaxed_in": "r²SCAN", "starting_structure": "a guess, made by putting other elements into another crystal's structure, and relaxing or resizing it with learned potentials"}, "ground_state": {"method": "r²SCAN", "program": "dft", "energy_above_hull_meV_per_atom": 0, "magnetic_order": "antiferromagnetic"}, "notes_on_the_results": {"notes": ["At Np the calculation gives a quadrupole coupling eQVzz of ±21.23 mm/s, from Vzz = ±10.9 and η = 0.99, with Vzz in 10²¹ V/m².", "No quadrupole coupling is given as a value, since the f shell may be partly filled, and this calculation can't be relied on for which of its orbitals are filled.", "No hyperfine field is given, since at Np it usually comes mostly from the 5f electrons' orbital moment, which needs spin–orbit coupling."]}, "run_times": {"this_property": ["r²SCAN single point with electric field gradients, 2 runs (16 atoms, spin-polarised, 800 eV cutoff): 6.8 min (448 k-points) and 36 min (896 k-points) on 16 vCPUs (Intel Xeon)."]}}